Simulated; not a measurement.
{"step": "AlClI* → AlCl* + I*", "face": "η₂-CuAl(001)", "about": "Part of a network of reactions for the thermal atomic layer deposition of CuAl on itself. The slab was cut from the crystal at rev-vdW-DF2's lattice (a = 12.064, b = 4.085, c = 6.914 Å), and is 11.3 Å thick, with its lowest 70% of atoms held and Al and Cu outermost. That cell is monoclinic, with β = 124.9°. In rev-vdW-DF2 it had the lowest surface energy of 43 endings of 6 low-index faces that aren't polar, each in its smallest cell, at chemical potentials midway between those of the film's equilibria with its two neighbouring solids. In rev-vdW-DF2's tests of this slab with Cl, CO and an adatom, a finer k-mesh than the energies' moved an energy of adsorption by up to 0.02 eV (1.6%), a wider cell (where the site was the same) by 0.01 eV (1.1%), and more held layers by 0.05 eV (3.6%), where the percentages are of those energies' mean size. The film is taken to be this form of the crystal, though it may grow in another, or be amorphous.", "method": "Plane-wave PAW DFT in our DFT code. rev-vdW-DF2 made the structures and vibrations, from starts that learned potentials proposed, and r²SCAN+rVV10, optB88-vdW and RPBE are single points on those structures. optB88-vdW is close kin to rev-vdW-DF2, so their agreement shows little, and RPBE has no dispersion, so it binds large fragments too weakly. A star marks what is adsorbed. Each fragment is alone in its cell on a clean face, where a film that grows is crowded and rough. Energies are electronic, with no zero-point energy unless they say so. The slab is Al60Cu55, with its lowest 80 atoms held, in a cell of 1.23 nm² by 27.5 Å, with a dipole correction. Its k-mesh is 2×2 shifted for structures and 3×3 shifted for energies, which are extrapolated from a Gaussian smearing of 0.2 eV. Each energy had a search for lower electronic states. rev-vdW-DF2's also tested for a magnet, and the other methods have spin only where it found one. Wavenumbers are with the slab held still, so by the reduced mass the stretch of a bond to one of its atoms is too low, by up to about half where that atom is much the lighter. Reactants and products are each at their lowest found, and apart, from runs that aren't among those timed here. Atoms count as bonded within 1.22 times the sum of their covalent radii plus 0.1 Å, and hollows of different stacking aren't told apart.", "search": "The learned potential PET-MAD began 18 scans and 40 guesses with the bonds half made, and refined the lowest, which it also tried at 24 other places. Another learned potential climbed from 32 copies of the lowest tops. DFT tried 4 of the lowest paths, and a lower one may exist. Moves between sites and conformers are taken to be faster than the step. One calculator jumped between all these structures, which is the likely cause of any warning on its trajectory's energy.", "known_errors": ["Against 15 barriers of small molecules on Ru, Rh, Ir and NiAl, derived from measurements (three are those of functionals that match molecular beams, one of them RPBE), the mean absolute error was 0.41 eV (46% of the mean size) in rev-vdW-DF2, 0.50 (55%) in r²SCAN+rVV10, 0.35 (39%) in optB88-vdW and 0.16 (18%) in RPBE. On average rev-vdW-DF2 put the 7 from the gas 0.56 eV (77%) too low, the 5 splittings on the surface 0.29 eV (31%) too low and the 3 recombinations 0.28 eV (22%) too high. In rev-vdW-DF2, 29 differences between them of over 0.2 eV (0.87 on average) were 58% off, and 86% had the right sign. So rev-vdW-DF2 missed our pass mark (0.2 eV and 25%, with differences under 50% off and 85% right in sign). RPBE met it. Trends between faces are barely tested. No measured case had a halogen, a precursor or a large ligand, or was on Mo or a silicide.", "In all 26 whole reactions that were checked against tabulated enthalpies (of metal halides, carbonyls and RuO₄), all four methods put the way from the gaseous precursor to the film too far uphill, by a mean 1.6 to 1.9 eV a molecule (47% to 57% of the mean size). Their spread doesn't show this error, and how it's shared among the steps is unknown.", "A random 162 steps were searched again on PET-MAD alone, about three times as hard and from another seed. In rev-vdW-DF2 its top was over 0.1 eV lower (about 14% of a typical barrier) in 24, and that much higher in 11. Only 10 of the lower ones were converged saddles that lead to the products, and those were at most 0.5 eV lower.", "As a test of the program alone, VASP made r²SCAN+rVV10 single points on the same structures for 1099 steps of smaller fragments without spin. Its barriers differed from our DFT code's by a mean 0.004 eV (0.6% of their mean size), and by at most 0.03."], "outcome": "The top is a saddle that was converged on DFT's forces, with a negative curvature along its mode. DFT relaxations from its two sides gave the structures before and after it. Those could stop at 0.05 eV/Å, so either may be a shelf and no true minimum.", "top_above_the_reactants_eV": {"rev-vdW-DF2": 0.25, "r²SCAN+rVV10": 0.42, "optB88-vdW": 0.24, "RPBE": 0.29, "range": "0.18 eV, 60% of their mean size (0.18 eV without RPBE)"}, "reaction_energy_eV": {"rev-vdW-DF2": -0.08, "r²SCAN+rVV10": 0.11, "optB88-vdW": -0.14, "RPBE": -0.06, "range": "0.25 eV, of values near zero (0.25 eV without RPBE)", "signs": "differ"}, "rates": {"about": "By transition-state theory, at kT/h over the highest in free energy of the top and the two sides, with no tunnelling, diffusion or count of equivalent paths. Where two fragments meet, a constant is per site, and is to be multiplied by both coverages. The adsorbate's atoms vibrate harmonically on a rigid slab, with imaginary modes and those under 50 cm⁻¹ raised to that, which understates the entropy of what is loosely bound.", "°C": [200, 300, 400], "forward": {"rev-vdW-DF2_zero_point_change_to_the_top_eV": -0.01, "rev-vdW-DF2_prefactor_over_the_top_at_300_°C_per_s": "2.3e+12", "log10_rate_constant_per_s": {"rev-vdW-DF2": [9.8, 10.3, 10.6], "r²SCAN+rVV10": [8.0, 8.8, 9.3], "optB88-vdW": [9.9, 10.4, 10.7], "RPBE": [9.4, 10.0, 10.3], "range": [1.9, 1.6, 1.4], "range_without_RPBE": [1.9, 1.6, 1.4]}}, "backward": {"rev-vdW-DF2_zero_point_change_to_the_top_eV": 0.0, "rev-vdW-DF2_prefactor_over_the_top_at_300_°C_per_s": "1.5e+12", "log10_rate_constant_per_s": {"rev-vdW-DF2": [8.7, 9.3, 9.7], "r²SCAN+rVV10": [8.9, 9.4, 9.9], "optB88-vdW": [8.2, 8.9, 9.4], "RPBE": [8.5, 9.2, 9.6], "range": [0.7, 0.5, 0.5], "range_without_RPBE": [0.7, 0.5, 0.5]}}}, "in_rev-vdW-DF2": {"apart": {"AlClI*": "Al to 3 Al and 2 Cu; Cl to 1 Al; I to 1 Al", "AlCl*": "Al to 3 Al and 2 Cu; Cl to 1 Al", "I*": "I to 2 Al"}, "along_the_path": {"before": {"eV_against_the_top_on_the_structures_mesh": -0.25, "parting_Al1–I3_Å": 2.63, "bonded": "Al to 3 Al and 2 Cu; Cl to 1 Al; I to 1 Al"}, "top": {"eV_against_the_top_on_the_structures_mesh": 0.0, "parting_Al1–I3_Å": 3.13, "bonded": "Al to 3 Al and 2 Cu; Cl to 1 Al; I to 2 Al"}, "after": {"eV_against_the_top_on_the_structures_mesh": -0.22, "parting_Al1–I3_Å": 5.04, "bonded": "Al to 3 Al and 2 Cu; Cl to 1 Al; I to 2 Al"}}, "at_the_top": {"bonds_to_the_slab_Å": {"Al1–Al(s)": [2.55, 2.76, 2.81], "Al1–Cu(s)": [2.68, 2.7], "Cl2–Al(s)": [2.41], "I3–Al(s)": [2.83, 3.19]}, "own_bonds_Å": {"Al1–Cl2": 2.34, "Al1–I3": 3.13}, "bader_charge_e": -0.93, "bader_charges_e": {"Al1": 0.59, "Cl2": -0.88, "I3": -0.64}, "work_function_eV": {"clean": 4.09, "with_it": 4.42}, "d_band_centre_of_the_bonded_atoms_when_clean_eV": -3.68, "largest_move_of_a_slab_atom_Å": 0.26, "wavenumbers_cm-1": "40i 41 67 85 105 160 174 223 326", "structure_Å": "Al1 0.00 0.00 1.47; Cl2 -1.63 1.42 2.36; I3 2.45 -1.66 2.48; Cu(s) 0.06 0.17 -1.23; Al(s) -1.39 1.97 0.03; Al(s) 2.34 -0.27 0.02; Cu(s) 1.17 1.97 0.09; Al(s) -1.14 -1.92 0.23; Al(s) 2.38 -3.83 0.14"}}, "run_times": ["a search for a fragment's poses with the learned potential PET-MAD (118 atoms): 466 s on 16 vCPUs (Intel Xeon).", "a search for a step's saddles with the learned potential PET-MAD (118 atoms): 839 s on 16 vCPUs (AMD EPYC).", "rev-vdW-DF2 search for a saddle and its ends in our DFT code, with the learned potential PET-MAD choosing the steps, 2 runs (118 atoms): 764 to 796 s each on 16 vCPUs (AMD EPYC, Intel Xeon).", "rev-vdW-DF2 relaxation of a slab in our DFT code (115 atoms): 109 s on 16 vCPUs (Intel Xeon).", "rev-vdW-DF2 single point on a slab in our DFT code, with a search for lower electronic states, 3 runs (115 to 118 atoms): 61 to 696 s each on 16 vCPUs (AMD EPYC, Intel Xeon).", "r²SCAN+rVV10 single point on a slab in our DFT code, with a search for lower electronic states, 2 runs (115 to 118 atoms): 171 to 385 s each on 16 vCPUs (AMD EPYC, Intel Xeon).", "optB88-vdW single point on a slab in our DFT code, with a search for lower electronic states, 2 runs (115 to 118 atoms): 60 to 266 s each on 16 vCPUs (AMD EPYC, Intel Xeon).", "RPBE single point on a slab in our DFT code, with a search for lower electronic states, 2 runs (115 to 118 atoms): 43 to 63 s each on 16 vCPUs (AMD EPYC, Intel Xeon).", "searches for saddles and their ends with a learned potential, and not DFT (118 atoms): 23 s on one shared H100.", "rev-vdW-DF2 force constants of an adsorbate by finite differences in our DFT code (118 atoms): 441 s on 16 vCPUs (Intel Xeon)."]}